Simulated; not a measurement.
{"formula": "CrPuO4(OH)2", "space_group": "P-1", "property": "band gap", "method": {"name": "HSE06, without phonons or spin–orbit coupling", "program": "dft", "known_error": "We have no test on such magnets, and in our tests on four magnetic dioxides of actinides HSE06 missed the measured gap by 0.3 eV on average."}, "notes": ["The least direct gap is taken within one spin.", "HSE06 can hold up moments and open a false gap in a compound that is really a metal, as many with one d electron or a mixed valence are.", "Spin–orbit coupling, which is left out, splits a partly filled f shell, and may change this gap markedly.", "Coordinates of k are in the reciprocal axes of the conventional cell.", "The remaining notes are on the crystal's structure and ground state.", "A partly filled 5f shell has several states in r²SCAN, and a calculation can end in one that is up to 0.1 eV per atom above the lowest, with another gap and another ranking of the magnetic orders.", "r²SCAN puts the filled 5f levels of plutonium too high and the empty ones too low, so the real gap may be much wider than r²SCAN's, as it was by 1.5 to 2 eV in our tests of three dioxides.", "r²SCAN can choose the wrong magnetic order, or give one to a crystal that really has none."], "caution": "The crystal's structure or ground state is in some doubt; see the notes after the results.", "structure": {"cell": {"a": 4.89, "b": 5.089, "c": 5.362, "alpha": 63, "beta": 89.74, "gamma": 63.64}, "sites": [["Cr", "1a", 0, 0, 0], ["Pu", "1f", 0.5, 0, 0.5], ["O", "2i", 0.0782, 0.5367, 0.2313], ["O", "2i", 0.254, 0.8658, 0.7512], ["O", "2i", 0.368, 0.8756, 0.2518], ["H", "2i", 0.115, 0.4732, 0.7764]], "relaxed_in": "r²SCAN", "starting_structure": "a calculated one from the Alexandria database"}, "values": {"band_gap_eV": 1.34, "gap_type": "indirect", "valence_top_at": "zone-boundary point k = (0, 0.5, 0)", "conduction_bottom_at": "zone-boundary point k = (0.5, 0.5, 0.5)", "least_direct_gap_eV": 1.39, "least_direct_gap_at": "zone-boundary point k = (0.5, 0.5, 0.5)", "band_gap_with_spin_orbit_eV": null}, "ground_state": {"method": "r²SCAN", "program": "dft", "energy_above_hull_meV_per_atom": 148, "band_gap_eV": 0.14, "band_gap_with_spin_orbit_eV": 0.13, "magnetic_order": "ferromagnetic"}, "notes_on_the_results": {"notes": ["Both edges belong to the majority spin.", "HSE06 with spin–orbit coupling isn't set up here for magnets. The change that the coupling makes in r²SCAN would leave a gap of 1.33 eV, but what it does to this partly filled shell there needn't hold in HSE06.", "The remaining notes are on the crystal's structure and ground state.", "The ground state's moments on plutonium are the spins alone, without the orbital moments that spin–orbit coupling brings. The real moments on plutonium, and their order, may be quite different, or they may vanish."]}, "run_times": {"this_property": ["HSE06 single point with band energies, 2 runs (10 atoms, 80 k-points, bands at 6 k-points, spin-polarised): 2.0 to 4.0 min each on 16 vCPUs.", "PBEsol+U single point, 8 runs (10 atoms, 3×3×3 k-mesh, spin-polarised): 10 to 21 s each on 4 vCPUs (Intel Xeon), summing to 1.9 min.", "PBEsol+U search for the lowest filling of the orbitals (10 atoms, 3×3×3 k-mesh, spin-polarised, light settings): 69 s on 4 vCPUs (Intel Xeon).", "Together these used 1.8 vCPU-hours."]}}